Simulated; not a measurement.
{"property": "adsorption energy", "adsorbate": "CH3F", "adsorbate_name": "fluoromethane", "adsorbate_formula": "CH3F", "surface": "bare anatase TiO₂(101)", "series": ["Adsorption of the fluoromethanes on bare anatase TiO₂(101), changing the number of F", "Adsorption of compounds of C on bare anatase TiO₂(101), changing the ligands", "Adsorption of CH3F on bare oxides, changing the oxide"], "definition": "The energy of the slab with one adsorbate, less those of the relaxed clean slab and the free adsorbate, so that a negative one means binding. It has no zero-point, thermal or spin–orbit term.", "method": "Plane-wave PAW DFT, with a dipole correction and Gaussian smearing of 0.01 eV, extrapolated to none. r²SCAN+rVV10 relaxed the slabs at a cutoff of 570 eV with the Γ point. rev-vdW-DF2, RPBE-D3, HSE06-D3 and ωB97M-V are self-consistent single points on those structures, at 510 eV (570 for ωB97M-V). D3 is the dftd3 library's, with zero damping for RPBE and Becke–Johnson damping for HSE06. The free adsorbate is in a box, at Γ. The DFT code's cutoffs are the middle of a smooth edge, and its single points have its search for lower electronic states. The slab's runs have no spin, and that with the adsorbate was tested for a magnetic state.", "slab": "The slab was cut from the bulk crystal, with 4 corrugated layers, of which the lowest is held. Its back is bare and relaxed. Its cell has 96 O and 48 Ti, and one adsorbate on one side, which is 0.86 per nm².", "search": "The learned potential PET-MAD with D3 proposed poses from 80 starts and 48 further moves. DFT took a few steps in 10 trials, and went on to relax 4. The search was for the whole molecule, and didn't look for its reactions, whose products may lie much lower. Starts were put in contact, so a barrier may lie between the gas and a structure here.", "known_errors": "Against 25 measured energies of small molecules on bare MgO, TiO₂ and ZnO, r²SCAN+rVV10 passed our check. It missed them by 0.12 eV on average (20% of their mean), always binding too strongly, and changes between like cases by 0.08 eV (23%). The other methods' errors in the energies were 9% in rev-vdW-DF2, 17% in RPBE-D3, 24% in HSE06-D3 and 19% in ωB97M-V. None of those adsorbates had F, so this case counts as unchecked. In 76 adsorptions of molecules on silicon and, less often, its oxide and nitride, mostly weak ones, the mean differences from our values corrected to CCSD(T) were 8% (0.05 eV) for r²SCAN+rVV10, 10% for rev-vdW-DF2, 12% for ωB97M-V, 15% for RPBE-D3 and 17% for HSE06-D3. In 70 random cases, two searches that were at least as thorough as this one differed by over 0.05 eV in five (by up to 1.2 eV, or about 50%), and in a sixth only one of them found a minimum with the molecule whole. So a lower structure is missed in a few per cent or more. In 25 cases, 1.3 to 2 times the area moved the energy by 0.02 eV on average (1%), and 0.19 at most. In 27 cases on nine crystalline faces, a slab half as thick again moved it by 0.01 eV on average (1%) and 0.08 at most, but on rutile TiO₂(110) the thickness moved it by up to 0.3 eV (12%).", "adsorption_energy_eV": {"r²SCAN+rVV10": -0.68, "rev-vdW-DF2": -0.54, "RPBE-D3": -0.43, "HSE06-D3": -0.58, "ωB97M-V": -0.67}, "agreement": "The 5 functionals agree on the sign. They span 0.25 eV, or 37% of r²SCAN+rVV10's value.", "log10_of_the_desorption_rate_per_s": {"about": "Only an estimate, which takes the binding energy for the barrier. Its prefactor of 1e15 per second is assumed, and could be off by two or three powers of ten. Each 0.1 eV of error in the energy is about another, and r²SCAN+rVV10 mostly binds too strongly, so the true rate is probably higher, and may lie outside the range. A reaction may come first.", "150 °C": {"r²SCAN+rVV10": 7, "range_over_the_functionals": [7, 10]}, "300 °C": {"r²SCAN+rVV10": 9, "range_over_the_functionals": [9, 11]}}, "in_r²SCAN+rVV10": {"geometry": {"about": "A bond here is a distance within 0.4 Å of the sum of two covalent radii, or 0.3 Å with H.", "binding": "Its F is bonded to 1 Ti of the surface.", "bonds_to_the_surface": {"adsorbate F (which had bonds to 1 C) to surface Ti (which had bonds to 5 O)": {"ang": [2.25], "bond_index_ICOBI": [0.16]}}, "height_of_its_lowest_F_over_the_outermost_O_ang": 1.28, "its_most_changed_bonds_free_and_adsorbed_ang": {"C–F": [[1.386, 1.422]], "C–H": [[1.09, 1.086], [1.09, 1.087], [1.091, 1.088]]}, "largest_move_in_the_slab_but_for_H_ang": {"Ti": 0.08}, "shortest_distance_to_its_periodic_images_ang": 8.46}, "parts_of_the_energy_eV": {"straining_the_slab": 0.07, "straining_the_adsorbate": 0.02, "joining_the_two_in_those_shapes": -0.77}, "rVV10's_term_within_the_whole_eV": -0.16, "bader_charges_e": {"net_on_the_adsorbate's_atoms": 0.02, "at_its_closest_bonds_before_and_after": {"adsorbate F (which had bonds to 1 C)": [-0.67, -0.68], "surface Ti (which had bonds to 5 O)": [2.29, 2.33]}}, "dipole_of_the_free_adsorbate_debye": 1.76, "shift_of_the_vacuum_level_on_adsorption_eV": -0.64, "vibrations": {"about": "Harmonic and unscaled. The slab is fixed but for atoms bonded to the adsorbate (unless 6.5 or more times as heavy as their partner), so some modes are partly the slab's. The zero-point change is with all of it fixed. The adsorbed list has only modes with over 12% of their kinetic energy on the adsorbate. Modes against the surface are rough, and those under 100 cm⁻¹ aren't listed.", "free_per_cm": [3110, 3108, 3020, 1490, 1489, 1478, 1195, 1195, 1053], "adsorbed_per_cm": [3167, 3161, 3050, 1485, 1479, 1465, 1192, 1187, 956, 225, 165, 162, 119], "change_of_zero_point_energy_on_adsorption_eV": 0.05}, "structure": {"about": "In Å, from the slab's nearest atom, with z along the outward normal.", "cell_ang": [[11.325, 0.0, 0.0], [0.0, 10.247, 0.0], [0.0, 0.0, 30.0]], "adsorbate": ["C 1.08 -0.80 2.97", "H 1.55 0.17 2.83", "H 1.74 -1.63 2.72", "H 0.66 -0.91 3.97", "F -0.02 -0.87 2.07"], "nearest_atoms_of_the_slab": ["Ti 0.00 0.00 0.00", "O 1.89 -3.50 0.78", "O -1.90 -0.49 0.11", "O 1.91 -0.50 0.12", "O 0.03 1.64 0.82", "O 0.01 -1.94 -0.65", "O 3.77 1.60 0.79", "Ti 1.89 -2.33 -0.65", "O -1.87 -3.51 0.78", "Ti -1.88 -2.33 -0.64", "Ti 3.79 0.00 -0.10"]}}, "orbital_levels_from_the_vacuum_eV": {"about": "A thin slab's edges differ from a thick crystal's, and may be those of either face. An empty level within 1.2 eV of the vacuum is left out.", "r²SCAN+rVV10": {"clean_slab_over_the_whole_zone": {"highest_filled": -7.73, "lowest_empty": -4.96}, "free_adsorbate": {"highest_filled": -8.42}, "clean_slab_on_the_mesh": {"highest_filled": -7.85, "lowest_empty": -4.96}, "with_the_adsorbate_on_the_mesh": {"highest_filled": -7.21, "lowest_empty": -4.32, "shares_of_those_on_the_adsorbate": [0.0, 0.0]}}, "HSE06": {"clean_slab_over_the_whole_zone": {"highest_filled": -8.46, "lowest_empty": -4.55}, "free_adsorbate": {"highest_filled": -9.49}, "clean_slab_on_the_mesh": {"highest_filled": -8.58, "lowest_empty": -4.55}, "with_the_adsorbate_on_the_mesh": {"highest_filled": -7.93, "lowest_empty": -3.91, "shares_of_those_on_the_adsorbate": [0.0, 0.0]}}}, "runs_below": "They are those on the slab with its adsorbate, and any that ran out of memory. The references' had like inputs, and are left out with their warnings. The first steps were stopped after six on purpose, which the DFT code can call a failure.", "run_times": ["search for poses with the learned potential PET-MAD-S 1.6.0 and D3 (149 atoms): 1,353 s on 16 vCPUs (AMD EPYC).", "r²SCAN+rVV10 first steps from several poses in the DFT code, 3 runs (149 atoms): 194 to 1,006 s each on 8 vCPUs (AMD EPYC, Intel Xeon).", "r²SCAN+rVV10 relaxation, 3 runs (149 atoms): 45 to 123 s each on 8 vCPUs (AMD EPYC).", "r²SCAN+rVV10 forces at displaced structures, for vibrations, in the DFT code (149 atoms): 4,510 s on 8 vCPUs (Intel Xeon).", "r²SCAN+rVV10 single point, 2 runs (149 atoms): 251 to 266 s each on 8 vCPUs (AMD EPYC).", "rev-vdW-DF2 and RPBE single points (149 atoms): 54 s on 8 vCPUs (AMD EPYC).", "HSE06 single point (149 atoms): 1,365 s on 8 vCPUs (AMD EPYC).", "run in the DFT code that needed more memory: 942 s on 8 vCPUs (AMD EPYC).", "ωB97M-V single point (149 atoms): 2,093 s on 16 vCPUs (Intel Xeon)."]}